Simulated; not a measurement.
{"material": "amorphous SiO₂/largely crystalline HfO₂ with an oxide layer of 75% Hg and 25% Ta", "family": "dipole layers between amorphous silica and largely crystalline hafnia", "design": {"dopant": "Hg", "codopant": "Ta", "share": 25}, "added_cations_1e14_per_cm2": {"Hg": 5.44, "Ta": 1.81}, "method": "Learned potentials made this structure. NEP89 quenched the two films, and PET-MAD relaxed them, and then, with every mass set to 25 u, melted the middle of the stack at 5000 K, held it at 3200 K for 4.5 ps, cooled it to 1400 K in 9 ps and then to 100 K, and relaxed it. r²SCAN at 500 eV (PAW, Γ point, dipole correction) then relaxed it for up to 12 steps, towards 0.12 eV/Å. Atoms tagged 0 stayed where the potentials put them, and those tagged 2 moved as one body. The undoped stacks' and crystalline oxides' values were calculated beforehand in the DFT code, with the same PAW files. A threshold shift is the vacuum step of a blank, which is the same stack with a layer of HfO₂, less this stack's.", "check_against_measurements": "This method missed its check: for six elements, differences between mean shifts were 0.32 V off, where 0.25 was allowed and predicting no change gives 0.44. That supports a large change's direction, and not its size. The other quantities are unchecked. No measured shift was compared for Hg.", "limits": "There is no silicon channel, gate metal or fixed charge, and the layer was put at the interface by hand. The potentials have no explicit long-range electrostatics. PET-MAD's energies favour large dipoles more than r²SCAN's do, so it probably exaggerates differences between layers. The slab's free faces can set its gap. The melt's height is fixed by an assumed volume for each oxide, which the added thickness mostly repeats.", "note": "This is one small glass. Its step scatters from glass to glass by 0.6 to 1.2 V, depending on the layer, so only the mean of many is a prediction. A state's shares are as the DFT code divides it among the atoms, and another division would give other shares.", "zero_of_the_shifts": "The blank only adds HfO₂ to HfO₂, which should shift nothing, yet its vacuum step lies 0.26 ± 0.05 V from that of the stack with no layer, for an unknown cause. So the zero of these shifts is unsure by about that much, and those from the blank were mostly more negative than the measured ones.", "left_out_of_the_mean_because": "the gap was under 0.2 eV", "r2SCAN": {"vacuum_step_hafnia_less_silica_eV": -1.333, "slab_gap_eV": 0.183, "highest_filled_state_shares": {"Si": 0.01, "O": 0.82, "Hf": 0.02, "Hg": 0.15, "Ta": 0.0}, "lowest_empty_state_shares": {"Si": 0.01, "O": 0.53, "Hf": 0.01, "Hg": 0.45, "Ta": 0.0}, "threshold_shift_V": -0.579, "largest_force_left_eV_per_angstrom": 1.179, "dopants": {"Hg": {"effective_coordination_number": 1.96, "oxygen_bond_angstrom": 2.036, "share_of_its_oxygens_on_Si": 0.5, "share_of_its_oxygens_on_Hf": 0.4}, "Ta": {"effective_coordination_number": 6.28, "oxygen_bond_angstrom": 2.01, "share_of_its_oxygens_on_Si": 0.27, "share_of_its_oxygens_on_Hf": 0.64}}, "Si_O_Si_bridges": 43, "oxygens_on_one_Si": 10, "O_O_bonds": 0}, "structure_from_the_learned_potentials": {"cell_angstrom": [10.5, 10.5, 29.0], "elements": "Si Si O O O O Si Si O Si Si Si O O Si O O O O O Si Si Si O Si Si O O Si Si O Si O O O O O Si Si O O O O O O O O O O O Si O Si O O O Si O O O Si O O O O O O O O Si Si O O O O O O O O Hf Hf O Hf Hf O O Hf O O Hf Hf O O O Hf O O O O O O O Hf O O Hf Hf Hf Hf O O Hf Hf O O O Hf Hf O O O O O O Hf O O Hf Hf O O O O Hf O O Hf O O O Hf O Hf O Hg O Ta O Hg Hg Hg O O O O O O O Hg Hg Ta O O", "tags": "0101000101110111110101010110000011101111000110111011010110100001100110101222221122222221122112121212111111122221122122211121221212122111112211111111111111111111111", "positions_angstrom": [[0.085, 1.847, 6.208], [0.947, 7.96, 9.168], [5.733, 1.923, 8.87], [0.978, 5.209, 11.386], [9.48, 2.924, 5.577], [9.494, 8.159, 6.148], [8.336, 3.964, 6.204], [1.787, 9.733, 13.874], [6.788, 7.422, 5.918], [2.78, 1.972, 10.857], [6.626, 2.35, 10.246], [0.911, 10.284, 10.944], [6.843, 3.628, 5.629], [9.303, 8.201, 10.208], [6.027, 8.682, 10.433], [6.549, 1.274, 11.439], [1.433, 4.513, 13.865], [1.401, 8.147, 13.905], [8.656, 5.58, 6.099], [0.568, 9.523, 20.251], [0.212, 9.227, 6.499], [10.398, 5.227, 10.165], [4.4, 2.756, 8.475], [5.685, 3.996, 13.725], [8.275, 7.118, 6.58], [8.266, 7.013, 9.806], [9.842, 0.146, 10.607], [4.267, 8.167, 5.136], [3.259, 9.254, 5.887], [3.869, 7.798, 8.255], [1.657, 8.867, 5.776], [5.261, 3.991, 5.89], [7.96, 4.289, 15.133], [6.875, 7.298, 10.554], [8.311, 9.269, 12.354], [4.216, 2.88, 5.265], [1.28, 8.763, 10.531], [6.358, 4.213, 15.23], [1.963, 4.294, 12.362], [3.449, 3.003, 9.762], [1.594, 2.156, 5.659], [10.28, 0.24, 6.012], [2.362, 7.375, 8.683], [4.818, 8.226, 9.472], [1.142, 10.392, 12.526], [8.092, 7.309, 8.2], [8.193, 2.216, 9.754], [1.867, 0.829, 10.156], [6.006, 3.745, 10.984], [3.715, 9.208, 7.457], [5.235, 4.572, 12.249], [5.471, 6.178, 12.307], [5.203, 6.975, 5.816], [2.495, 5.375, 17.733], [8.313, 3.641, 7.784], [5.593, 0.709, 13.75], [5.315, 0.507, 12.19], [0.012, 2.103, 7.809], [0.249, 6.467, 9.149], [4.516, 6.73, 7.255], [3.172, 1.799, 5.936], [5.078, 5.465, 5.19], [3.427, 1.845, 7.547], [8.819, 5.62, 10.434], [10.304, 3.751, 9.537], [3.462, 0.288, 5.379], [4.916, 3.97, 7.502], [3.976, 1.256, 11.662], [3.582, 4.478, 12.165], [9.313, 2.744, 8.678], [8.63, 9.565, 10.808], [0.502, 9.185, 8.117], [0.591, 2.306, 19.598], [4.354, 4.255, 22.051], [1.878, 2.5, 23.808], [4.687, 6.005, 23.862], [9.936, 2.498, 23.863], [1.878, 6.002, 23.809], [8.688, 0.748, 18.365], [9.29, 6.073, 18.338], [3.244, 9.502, 22.335], [7.126, 9.504, 23.807], [5.832, 7.751, 23.437], [0.58, 4.247, 23.438], [4.354, 0.753, 22.052], [1.826, 7.753, 21.85], [0.579, 7.749, 23.437], [3.422, 9.503, 16.434], [3.115, 9.481, 20.179], [0.582, 0.748, 23.438], [8.495, 9.501, 22.335], [0.082, 2.381, 16.751], [2.67, 2.934, 17.581], [9.606, 0.75, 22.05], [1.761, 1.157, 16.609], [7.077, 7.748, 21.85], [4.88, 4.179, 18.246], [1.878, 9.5, 23.808], [0.269, 7.506, 18.613], [7.128, 6.004, 23.81], [8.06, 4.284, 18.196], [3.339, 0.777, 18.34], [6.577, 4.162, 19.556], [5.522, 0.412, 17.089], [3.034, 2.512, 20.273], [1.894, 7.765, 19.768], [2.051, 4.09, 19.342], [3.243, 6.004, 22.336], [5.829, 0.751, 23.438], [4.686, 9.501, 23.862], [7.124, 2.5, 23.807], [4.338, 9.445, 18.269], [9.767, 9.427, 18.785], [9.937, 5.999, 23.86], [1.826, 4.252, 21.852], [5.695, 7.859, 17.851], [8.493, 2.498, 22.336], [8.494, 5.999, 22.335], [4.684, 2.505, 23.864], [8.329, 9.494, 20.266], [0.884, 10.492, 18.001], [3.652, 1.553, 15.781], [9.604, 4.247, 22.052], [8.171, 2.558, 20.206], [3.244, 2.504, 22.335], [7.076, 0.751, 21.851], [0.112, 4.61, 18.767], [5.829, 4.253, 23.439], [9.553, 2.734, 18.436], [7.074, 4.253, 21.852], [8.351, 6.163, 20.134], [1.827, 0.754, 21.85], [9.605, 7.75, 22.048], [6.844, 7.779, 19.628], [8.305, 7.989, 18.233], [2.651, 5.91, 20.243], [7.151, 0.743, 19.72], [5.958, 8.863, 15.127], [4.355, 7.753, 22.049], [9.936, 9.499, 23.862], [1.873, 0.726, 19.785], [5.839, 2.156, 19.106], [4.461, 6.183, 17.512], [5.861, 9.647, 19.698], [4.461, 6.786, 13.973], [1.769, 2.764, 11.835], [4.722, 10.29, 15.284], [3.554, 6.726, 15.768], [8.857, 2.446, 14.894], [0.084, 7.327, 15.083], [8.679, 0.314, 13.619], [5.826, 2.959, 16.146], [5.342, 9.442, 11.692], [5.894, 5.567, 16.028], [5.802, 6.027, 19.618], [3.396, 9.843, 13.862], [1.122, 0.119, 15.059], [9.174, 6.527, 16.263], [2.046, 4.821, 15.784], [7.386, 7.586, 15.782], [4.581, 2.295, 17.451], [3.285, 7.724, 18.391], [7.237, 9.714, 9.926]]}, "structure_after_r2SCAN": {"cell_angstrom": [10.5, 10.5, 29.0], "elements": "Si Si O O O O Si Si O Si Si Si O O Si O O O O O Si Si Si O Si Si O O Si Si O Si O O O O O Si Si O O O O O O O O O O O Si O Si O O O Si O O O Si O O O O O O O O Si Si O O O O O O O O Hf Hf O Hf Hf O O Hf O O Hf Hf O O O Hf O O O O O O O Hf O O Hf Hf Hf Hf O O Hf Hf O O O Hf Hf O O O O O O Hf O O Hf Hf O O O O Hf O O Hf O O O Hf O Hf O Hg O Ta O Hg Hg Hg O O O O O O O Hg Hg Ta O O", "tags": "0101000101110111110101010110000011101111000110111011010110100001100110101222221122222221122112121212111111122221122122211121221212122111112211111111111111111111111", "positions_angstrom": [[0.085, 1.847, 6.208], [0.958, 7.959, 9.134], [5.733, 1.923, 8.87], [0.949, 5.238, 11.332], [9.48, 2.924, 5.577], [9.494, 8.159, 6.148], [8.336, 3.964, 6.204], [1.784, 9.544, 13.726], [6.788, 7.422, 5.918], [2.783, 1.966, 10.836], [6.636, 2.346, 10.202], [0.924, 10.274, 10.882], [6.843, 3.628, 5.629], [9.232, 8.202, 10.352], [6.025, 8.706, 10.383], [6.539, 1.301, 11.436], [1.426, 4.546, 13.778], [1.382, 7.964, 13.681], [8.656, 5.58, 6.099], [0.638, 9.158, 20.078], [0.212, 9.227, 6.499], [10.354, 5.252, 10.126], [4.4, 2.756, 8.475], [5.444, 3.68, 13.569], [8.275, 7.118, 6.58], [8.237, 7.028, 9.81], [9.866, 0.163, 10.543], [4.267, 8.167, 5.136], [3.259, 9.254, 5.887], [3.869, 7.798, 8.255], [1.657, 8.867, 5.776], [5.261, 3.991, 5.89], [7.808, 3.89, 14.656], [6.833, 7.314, 10.545], [8.295, 9.549, 12.38], [4.216, 2.88, 5.265], [1.26, 8.742, 10.51], [6.207, 3.816, 15.002], [1.955, 4.331, 12.258], [3.462, 3.005, 9.769], [1.594, 2.156, 5.659], [10.28, 0.24, 6.012], [2.362, 7.375, 8.683], [4.803, 8.25, 9.464], [1.177, 10.368, 12.465], [8.092, 7.309, 8.2], [8.207, 2.195, 9.758], [1.893, 0.822, 10.12], [5.99, 3.727, 10.893], [3.715, 9.208, 7.457], [5.189, 4.474, 12.146], [5.659, 5.999, 12.367], [5.203, 6.975, 5.816], [2.603, 5.019, 17.58], [8.313, 3.641, 7.784], [5.649, 0.579, 13.72], [5.307, 0.501, 12.15], [0.012, 2.103, 7.809], [0.188, 6.509, 9.123], [4.516, 6.73, 7.255], [3.172, 1.799, 5.936], [5.078, 5.465, 5.19], [3.427, 1.845, 7.547], [8.784, 5.628, 10.424], [10.292, 3.77, 9.524], [3.462, 0.288, 5.379], [4.916, 3.97, 7.502], [3.964, 1.266, 11.69], [3.549, 4.591, 12.014], [9.313, 2.744, 8.678], [8.626, 9.64, 10.793], [0.502, 9.185, 8.117], [0.664, 1.966, 19.495], [4.423, 3.894, 21.874], [1.947, 2.139, 23.632], [4.756, 5.644, 23.686], [10.006, 2.137, 23.686], [1.947, 5.642, 23.632], [8.77, 0.412, 18.226], [9.374, 5.722, 18.136], [3.313, 9.141, 22.159], [7.196, 9.143, 23.63], [5.901, 7.39, 23.26], [0.649, 3.886, 23.261], [4.423, 0.392, 21.875], [1.895, 7.392, 21.673], [0.648, 7.388, 23.26], [3.406, 9.272, 16.294], [3.184, 9.134, 19.992], [0.652, 0.387, 23.262], [8.564, 9.14, 22.159], [0.087, 2.045, 16.556], [2.694, 2.582, 17.452], [9.676, 0.388, 21.874], [1.913, 0.775, 16.478], [7.146, 7.388, 21.673], [4.926, 3.809, 18.124], [1.947, 9.139, 23.632], [0.342, 7.136, 18.44], [7.197, 5.643, 23.633], [8.131, 3.91, 17.988], [3.428, 0.452, 18.194], [6.678, 3.813, 19.409], [5.575, 0.092, 16.932], [3.117, 2.152, 20.089], [1.968, 7.406, 19.603], [2.115, 3.734, 19.23], [3.312, 5.643, 22.159], [5.898, 0.39, 23.261], [4.755, 9.14, 23.686], [7.193, 2.139, 23.631], [4.403, 9.1, 18.118], [9.853, 9.066, 18.618], [10.006, 5.638, 23.684], [1.896, 3.89, 21.676], [5.792, 7.556, 17.67], [8.562, 2.137, 22.16], [8.563, 5.638, 22.158], [4.753, 2.144, 23.687], [8.395, 9.122, 20.068], [0.936, 10.196, 17.86], [3.722, 1.271, 15.635], [9.673, 3.886, 21.875], [8.249, 2.226, 20.024], [3.313, 2.143, 22.159], [7.145, 0.39, 21.674], [0.182, 4.245, 18.57], [5.898, 3.892, 23.262], [9.596, 2.379, 18.432], [7.143, 3.892, 21.676], [8.403, 5.783, 19.918], [1.896, 0.393, 21.674], [9.674, 7.389, 21.872], [6.945, 7.451, 19.451], [8.389, 7.631, 18.021], [2.738, 5.555, 20.052], [7.21, 0.366, 19.572], [6.015, 8.599, 14.988], [4.424, 7.392, 21.872], [10.006, 9.138, 23.686], [1.955, 0.369, 19.64], [5.931, 1.813, 18.948], [4.58, 5.846, 17.446], [5.927, 9.304, 19.534], [4.547, 6.644, 13.925], [1.783, 2.775, 11.816], [4.766, 10.016, 15.153], [3.713, 6.554, 15.733], [9.192, 2.663, 15.339], [0.072, 7.086, 14.838], [8.277, 0.721, 13.579], [5.889, 2.587, 15.993], [5.334, 9.455, 11.641], [5.859, 5.18, 15.832], [5.872, 5.688, 19.356], [3.408, 9.64, 13.738], [1.092, -0.144, 14.952], [9.214, 6.114, 16.009], [2.073, 4.667, 15.666], [7.464, 7.296, 15.591], [4.623, 1.979, 17.344], [3.361, 7.384, 18.224], [7.238, 9.745, 9.902]]}, "run_times": ["melt and quench of 2 cells with the learned potential PET-MAD, 64 runs (163 atoms): 2,090 to 4,747 s each on 4 vCPUs (AMD EPYC, Intel Xeon).", "r²SCAN relaxation, 121 runs (163 atoms): 178 to 1,068 s each on 16 vCPUs (AMD EPYC, Intel Xeon).", "HSE06 single point, 3 runs (163 atoms): 569 to 988 s each on 16 vCPUs (AMD EPYC, Intel Xeon)."]}